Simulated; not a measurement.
{"material": "amorphous SiO₂/largely crystalline HfO₂ with an oxide layer of 75% Mo and 25% V", "family": "dipole layers between amorphous silica and largely crystalline hafnia", "design": {"dopant": "V", "codopant": "Mo", "share": 75}, "added_cations_1e14_per_cm2": {"Mo": 5.44, "V": 1.81}, "method": "Learned potentials made this structure. NEP89 quenched the two films, and PET-MAD relaxed them, and then, with every mass set to 25 u, melted the middle of the stack at 5000 K, held it at 3200 K for 4.5 ps, cooled it to 1400 K in 9 ps and then to 100 K, and relaxed it. r²SCAN at 500 eV (PAW, Γ point, dipole correction) then relaxed it for up to 12 steps, towards 0.12 eV/Å. Atoms tagged 0 stayed where the potentials put them, and those tagged 2 moved as one body. The undoped stacks' and crystalline oxides' values were calculated beforehand in the DFT code, with the same PAW files. A threshold shift is the vacuum step of a blank, which is the same stack with a layer of HfO₂, less this stack's.", "check_against_measurements": "This method missed its check: for six elements, differences between mean shifts were 0.32 V off, where 0.25 was allowed and predicting no change gives 0.44. That supports a large change's direction, and not its size. The other quantities are unchecked. No measured shift was compared for Mo. No measured shift was compared for V.", "limits": "There is no silicon channel, gate metal or fixed charge, and the layer was put at the interface by hand. The potentials have no explicit long-range electrostatics. PET-MAD's energies favour large dipoles more than r²SCAN's do, so it probably exaggerates differences between layers. The slab's free faces can set its gap. The melt's height is fixed by an assumed volume for each oxide, which the added thickness mostly repeats.", "note": "This is one small glass. Its step scatters from glass to glass by 0.6 to 1.2 V, depending on the layer, so only the mean of many is a prediction. A state's shares are as the DFT code divides it among the atoms, and another division would give other shares.", "zero_of_the_shifts": "The blank only adds HfO₂ to HfO₂, which should shift nothing, yet its vacuum step lies 0.26 ± 0.05 V from that of the stack with no layer, for an unknown cause. So the zero of these shifts is unsure by about that much, and those from the blank were mostly more negative than the measured ones. This layer's mean shift is negative from the blank and positive from the stack with no layer, so the calculation doesn't show which way it moves a threshold.", "threshold_shift_of_all_cells_V": {"mean": -0.216, "standard_error": 0.086, "cells": 121, "mean_from_the_stack_with_no_layer": 0.033}, "r2SCAN": {"vacuum_step_hafnia_less_silica_eV": -2.516, "slab_gap_eV": 1.626, "highest_filled_state_shares": {"O": 0.96, "Si": 0.04, "Hf": 0.0, "V": 0.0, "Mo": 0.0}, "lowest_empty_state_shares": {"O": 0.25, "Si": 0.0, "Hf": 0.03, "V": 0.72, "Mo": 0.0}, "threshold_shift_V": 0.876, "largest_force_left_eV_per_angstrom": 1.03, "dopants": {"Mo": {"effective_coordination_number": 3.96, "oxygen_bond_angstrom": 1.787, "share_of_its_oxygens_on_Si": 0.08, "share_of_its_oxygens_on_Hf": 0.54}, "V": {"effective_coordination_number": 4.34, "oxygen_bond_angstrom": 1.766, "share_of_its_oxygens_on_Si": 0.0, "share_of_its_oxygens_on_Hf": 0.6}}, "Si_O_Si_bridges": 47, "oxygens_on_one_Si": 2, "O_O_bonds": 0}, "HSE06_on_that_structure": {"vacuum_step_hafnia_less_silica_eV": -2.646, "slab_gap_eV": 2.801}, "structure_from_the_learned_potentials": {"cell_angstrom": [10.5, 10.5, 31.0], "elements": "O O Si O Si O Si O O O O Si O Si O O Si O O O O O O Si O O O O Si O O O Si Si Si O O Si O O Si O Si O O Si Si O O Si O Si Si O Si Si O O O O O O O O O O O Si O O Si Si O O Hf Hf O O O Hf Hf O O O O Hf Hf O Hf O Hf Hf O O O O O O O Hf Hf O O O O O O O O O Hf Hf O O O Hf Hf O O Hf O Hf O O O O Hf O Hf Hf O Hf Hf O O O O O Hf O Hf O O O O V O O O Mo O O O O O Mo O Mo Mo O Mo V O O Mo O O O O O O O O O O", "tags": "0000110011101101010100000011000010000101101100111010111101000110010010101112212211121221222121112122111121111221121212222122211122211222121212211111111111111111111111111111111", "positions_angstrom": [[2.664, 7.051, 7.65], [5.564, 3.476, 8.121], [6.219, 0.589, 7.151], [2.446, 10.055, 9.061], [4.131, 4.085, 11.987], [8.034, 10.078, 10.511], [6.163, 3.412, 6.62], [1.375, 8.033, 5.617], [4.039, 9.1, 14.072], [6.663, 6.616, 10.285], [9.821, 8.335, 11.851], [8.824, 4.387, 7.438], [4.792, 5.592, 12.063], [6.068, 1.815, 12.24], [7.292, 1.156, 8.263], [0.469, 5.627, 11.507], [5.41, 6.345, 6.127], [4.111, 7.096, 10.012], [6.736, 7.254, 5.818], [0.09, 10.171, 10.127], [0.376, 8.959, 7.868], [8.032, 5.595, 8.118], [9.531, 3.603, 8.679], [0.558, 3.048, 8.701], [3.46, 4.846, 8.699], [6.916, 9.828, 6.416], [5.041, 2.968, 12.795], [6.233, 1.599, 10.622], [0.179, 8.973, 6.27], [4.008, 6.889, 5.433], [3.392, 2.081, 8.721], [5.607, 4.732, 5.803], [0.96, 4.061, 11.612], [7.649, 8.38, 6.608], [3.836, 6.4, 8.577], [9.908, 4.815, 6.298], [5.872, 1.86, 6.154], [9.505, 9.848, 11.272], [5.21, 6.528, 7.726], [1.197, 7.801, 10.093], [9.102, 2.04, 12.06], [7.77, 8.082, 8.219], [5.281, 6.861, 11.137], [9.264, 6.758, 9.96], [9.162, 8.438, 5.971], [3.307, 0.58, 8.099], [7.865, 6.784, 9.191], [9.629, 0.522, 12.407], [10.249, 3.184, 12.367], [0.934, 4.253, 6.192], [2.495, 4.053, 12.259], [4.21, 3.451, 8.985], [7.576, 1.05, 9.88], [5.488, 0.348, 12.648], [1.084, 9.225, 9.291], [5.392, 9.342, 13.212], [0.987, 2.714, 5.571], [4.473, 3.536, 10.531], [1.383, 4.032, 7.722], [1.86, 5.415, 5.559], [4.829, 0.07, 7.847], [1.13, 3.26, 10.192], [8.764, 2.023, 10.456], [2.594, 0.757, 6.644], [7.766, 3.491, 6.639], [7.606, 2.16, 12.791], [0.278, 0.039, 5.763], [2.464, 6.873, 6.03], [5.502, 8.176, 12.083], [0.528, 1.597, 7.952], [10.491, 7.092, 10.941], [1.073, 1.298, 6.422], [5.004, 5.141, 19.932], [5.276, 4.048, 15.542], [8.739, 5.193, 21.464], [2.515, 8.695, 25.146], [1.045, 8.698, 23.753], [8.032, 2.271, 19.538], [9.016, 8.706, 23.546], [2.517, 1.693, 25.146], [8.721, 8.755, 21.404], [10.097, 10.457, 21.884], [7.468, 5.078, 19.858], [1.369, 10.447, 25.567], [7.622, 3.398, 21.736], [2.516, 5.191, 25.144], [10.433, 3.445, 24.031], [4.939, 7.491, 18.321], [7.77, 5.197, 25.13], [3.814, 6.944, 25.516], [5.179, 6.946, 24.04], [3.644, 1.64, 21.387], [3.813, 10.444, 25.521], [10.19, 3.447, 21.911], [7.653, 6.977, 21.447], [7.068, 8.904, 20.008], [9.016, 1.696, 23.548], [2.642, 1.337, 19.629], [1.048, 5.194, 23.748], [5.177, 10.446, 24.043], [3.592, 5.231, 21.363], [7.76, 7.024, 18.238], [4.968, 10.418, 22.003], [10.126, 6.954, 21.878], [3.762, 8.7, 23.56], [1.647, 1.402, 16.047], [10.201, 8.736, 20.018], [4.911, 3.362, 21.813], [1.922, 7.29, 13.224], [6.291, 8.697, 23.747], [5.18, 3.445, 24.04], [0.977, 3.571, 20.164], [2.453, 3.318, 21.509], [6.294, 1.694, 23.754], [9.042, 4.26, 17.587], [10.435, 6.946, 24.029], [3.498, 8.603, 21.498], [9.066, 6.949, 25.498], [6.623, 10.444, 25.565], [7.768, 8.697, 25.132], [9.019, 5.198, 23.545], [6.368, 6.808, 19.769], [1.369, 3.446, 25.567], [9.065, 10.448, 25.509], [3.765, 1.692, 23.56], [2.392, 10.374, 21.633], [0.964, 10.407, 20.153], [2.337, 6.974, 21.676], [7.771, 1.695, 25.136], [10.431, 10.448, 24.033], [3.814, 3.441, 25.516], [0.018, 10.497, 16.27], [8.939, 1.782, 21.427], [6.294, 5.197, 23.746], [6.624, 3.449, 25.561], [1.372, 6.943, 25.562], [4.903, 7.032, 21.718], [9.064, 3.447, 25.502], [0.848, 6.863, 20.173], [3.765, 5.192, 23.56], [6.268, 3.481, 20.168], [1.047, 1.697, 23.751], [6.625, 6.948, 25.56], [1.132, 0.056, 18.066], [5.491, 1.259, 15.295], [5.551, 2.765, 16.389], [2.3, 8.486, 19.598], [8.811, 0.355, 15.145], [1.422, 3.052, 18.154], [2.371, 1.649, 17.641], [0.023, 1.699, 20.097], [2.651, 7.854, 16.796], [10.18, 5.126, 20.064], [2.035, 9.816, 12.212], [3.76, 10.24, 17.542], [7.053, 0.237, 15.509], [7.415, 2.293, 16.094], [9.294, 7.195, 17.3], [2.217, 8.908, 13.628], [0.302, 6.734, 18.152], [3.516, 8.574, 18.052], [6.006, 10.319, 20.519], [6.932, 10.156, 17.084], [2.189, 5.259, 19.884], [8.305, 2.753, 17.726], [3.951, 2.401, 17.258], [6.32, 3.253, 18.018], [5.448, 1.439, 20.056], [9.56, 1.577, 17.33], [7.558, 0.164, 21.499], [4.662, 9.346, 19.954], [9.525, 8.971, 17.047], [6.596, 9.339, 14.347], [9.198, 6.485, 15.778], [1.001, 9.491, 14.878]]}, "structure_after_r2SCAN": {"cell_angstrom": [10.5, 10.5, 31.0], "elements": "O O Si O Si O Si O O O O Si O Si O O Si O O O O O O Si O O O O Si O O O Si Si Si O O Si O O Si O Si O O Si Si O O Si O Si Si O Si Si O O O O O O O O O O O Si O O Si Si O O Hf Hf O O O Hf Hf O O O O Hf Hf O Hf O Hf Hf O O O O O O O Hf Hf O O O O O O O O O Hf Hf O O O Hf Hf O O Hf O Hf O O O O Hf O Hf Hf O Hf Hf O O O O O Hf O Hf O O O O V O O O Mo O O O O O Mo O Mo Mo O Mo V O O Mo O O O O O O O O O O", "tags": "0000110011101101010100000011000010000101101100111010111101000110010010101112212211121221222121112122111121111221121212222122211122211222121212211111111111111111111111111111111", "positions_angstrom": [[2.664, 7.051, 7.65], [5.564, 3.476, 8.121], [6.219, 0.589, 7.151], [2.446, 10.055, 9.061], [4.173, 4.065, 11.981], [8.071, 10.053, 10.496], [6.163, 3.412, 6.62], [1.375, 8.033, 5.617], [4.287, 8.993, 14.131], [6.687, 6.579, 10.274], [9.845, 8.321, 11.861], [8.824, 4.387, 7.438], [4.843, 5.572, 12.055], [6.139, 1.809, 12.29], [7.292, 1.156, 8.263], [0.491, 5.627, 11.509], [5.41, 6.345, 6.127], [4.124, 7.087, 10.016], [6.736, 7.254, 5.818], [0.142, 10.174, 10.178], [0.376, 8.959, 7.868], [8.032, 5.595, 8.118], [9.531, 3.603, 8.679], [0.558, 3.048, 8.701], [3.46, 4.846, 8.699], [6.916, 9.828, 6.416], [5.072, 2.948, 12.811], [6.262, 1.539, 10.677], [0.179, 8.973, 6.27], [4.008, 6.889, 5.433], [3.392, 2.081, 8.721], [5.607, 4.732, 5.803], [0.996, 4.06, 11.604], [7.649, 8.38, 6.608], [3.836, 6.4, 8.577], [9.908, 4.815, 6.298], [5.872, 1.86, 6.154], [9.526, 9.84, 11.287], [5.21, 6.528, 7.726], [1.213, 7.806, 10.092], [9.134, 2.045, 12.052], [7.77, 8.082, 8.219], [5.31, 6.84, 11.113], [9.282, 6.766, 9.951], [9.162, 8.438, 5.971], [3.307, 0.58, 8.099], [7.881, 6.783, 9.182], [9.602, 0.51, 12.434], [10.296, 3.17, 12.361], [0.934, 4.253, 6.192], [2.534, 4.045, 12.247], [4.21, 3.451, 8.985], [7.592, 1.028, 9.88], [5.643, 0.341, 12.804], [1.086, 9.226, 9.284], [5.598, 9.284, 13.208], [0.987, 2.714, 5.571], [4.512, 3.517, 10.528], [1.383, 4.032, 7.722], [1.86, 5.415, 5.559], [4.829, 0.07, 7.847], [1.147, 3.264, 10.185], [8.786, 2.0, 10.453], [2.594, 0.757, 6.644], [7.766, 3.491, 6.639], [7.663, 2.23, 12.8], [0.278, 0.039, 5.763], [2.464, 6.873, 6.03], [5.564, 8.18, 12.02], [0.528, 1.597, 7.952], [10.508, 7.089, 10.931], [1.073, 1.298, 6.422], [5.515, 4.249, 20.447], [5.752, 3.32, 16.126], [9.268, 4.301, 21.974], [3.044, 7.798, 25.661], [1.573, 7.801, 24.267], [8.578, 1.407, 20.046], [9.544, 7.809, 24.06], [3.046, 0.796, 25.66], [9.249, 7.875, 21.922], [10.628, 9.563, 22.401], [7.978, 4.193, 20.386], [1.898, 9.549, 26.081], [8.149, 2.504, 22.255], [3.045, 4.294, 25.658], [10.961, 2.547, 24.545], [5.444, 6.61, 18.846], [8.298, 4.299, 25.645], [4.343, 6.046, 26.031], [5.708, 6.048, 24.555], [4.167, 0.736, 21.897], [4.342, 9.547, 26.036], [10.723, 2.559, 22.419], [8.192, 6.096, 21.949], [7.596, 8.026, 20.517], [9.544, 0.798, 24.063], [3.176, 0.419, 20.148], [1.576, 4.296, 24.262], [5.706, 9.548, 24.558], [4.107, 4.331, 21.872], [8.263, 6.132, 18.749], [5.512, 9.507, 22.52], [10.659, 6.053, 22.389], [4.29, 7.802, 24.075], [2.155, 0.504, 16.543], [10.716, 7.847, 20.535], [5.439, 2.461, 22.32], [2.293, 7.22, 12.959], [6.82, 7.799, 24.262], [5.709, 2.547, 24.554], [1.506, 2.672, 20.653], [2.984, 2.416, 21.998], [6.822, 0.796, 24.268], [9.515, 3.374, 18.07], [10.963, 6.048, 24.544], [4.024, 7.707, 22.012], [9.595, 6.051, 26.013], [7.152, 9.546, 26.08], [8.297, 7.799, 25.646], [9.548, 4.3, 24.06], [6.883, 5.925, 20.288], [1.898, 2.548, 26.082], [9.593, 9.551, 26.023], [4.294, 0.795, 24.074], [2.919, 9.469, 22.157], [1.488, 9.52, 20.658], [2.864, 6.083, 22.181], [8.3, 0.797, 25.651], [10.96, 9.551, 24.548], [4.342, 2.544, 26.03], [0.462, 9.649, 16.736], [9.466, 0.896, 21.942], [6.822, 4.299, 24.26], [7.153, 2.552, 26.076], [1.9, 6.045, 26.076], [5.438, 6.145, 22.229], [9.593, 2.55, 26.016], [1.36, 5.965, 20.673], [4.294, 4.294, 24.074], [6.795, 2.599, 20.676], [1.576, 0.799, 24.266], [7.154, 6.05, 26.074], [1.6, -0.824, 18.563], [5.918, 0.656, 15.633], [6.009, 1.966, 16.858], [2.83, 7.598, 20.104], [9.29, -0.452, 15.533], [1.945, 2.123, 18.676], [2.889, 0.714, 18.131], [0.546, 0.799, 20.616], [3.168, 6.968, 17.312], [10.697, 4.227, 20.558], [1.958, 9.889, 12.661], [4.237, 9.376, 18.061], [7.492, -0.456, 15.693], [7.881, 1.427, 16.572], [9.789, 6.342, 17.81], [2.461, 8.705, 13.761], [0.799, 5.902, 18.667], [4.024, 7.695, 18.56], [6.537, 9.424, 21.037], [7.23, 9.124, 17.048], [2.706, 4.367, 20.397], [8.778, 1.873, 18.22], [4.445, 1.524, 17.755], [6.831, 2.355, 18.533], [5.996, 0.536, 20.567], [10.022, 0.691, 17.809], [8.089, -0.72, 22.02], [5.186, 8.473, 20.46], [9.974, 8.116, 17.509], [6.923, 9.089, 14.188], [9.767, 5.597, 16.306], [1.395, 8.708, 15.282]]}, "run_times": ["melt and quench of 2 cells with the learned potential PET-MAD, 64 runs (175 atoms): 3,344 to 6,126 s each on 4 vCPUs (AMD EPYC, Intel Xeon).", "r²SCAN relaxation, 128 runs (175 atoms): 108 to 1,922 s each on 16 vCPUs (AMD EPYC, Intel Xeon).", "HSE06 single point, 3 runs (175 atoms): 608 to 1,364 s each on 16 vCPUs (AMD EPYC, Intel Xeon)."]}